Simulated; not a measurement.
{"formula": "Ba5PdAu4", "space_group": "P4/mmm", "property": "electric field gradients and quadrupole couplings", "method": {"name": "r²SCAN", "program": "dft", "known_error": "In our tests on 74 crystals, 83 quadrupole couplings of various elements lay typically 10% from the measured ones, and within 25% four times in five, though small ones can be far off."}, "notes": ["Spin–orbit coupling is left out, which can move the gradients at and beside Au. In our tests it moved some heavy elements' by next to nothing, and Bi's in Bi₂Se₃ by over half."], "caution": "Some of these results are doubtful; see the notes after them.", "values": {"sites": null}, "structure": {"cell": {"a": 3.963, "c": 19.763}, "sites": [["Ba", "1a", 0, 0, 0], ["Ba", "2g", 0, 0, 0.2026], ["Ba", "2g", 0, 0, 0.4052], ["Pd", "1d", 0.5, 0.5, 0.5], ["Au", "2h", 0.5, 0.5, 0.1011], ["Au", "2h", 0.5, 0.5, 0.3024]], "relaxed_in": "r²SCAN", "starting_structure": "a calculated one from the Alexandria database"}, "ground_state": {"method": "r²SCAN", "program": "dft", "energy_above_hull_meV_per_atom": 33, "magnetic_order": "none"}, "notes_on_the_results": {"notes": ["The gradients are for atoms at rest. Vzz is the tensor's principal value of largest size, in 10²¹ V/m², and η its asymmetry. C_Q is the size of eQVzz/h, for ¹⁹⁷Au, which has spin 3/2 and Q = +547 mb (Stone, IAEA, INDC(NDS)-0833, 2021). A site's number counts its element's sites in the structure's order. None is given as a value, since a gradient at Au didn't settle.", "The gradient at Au1 didn't settle, since its Vzz of about +0.14 changes by 0.06 on a coarser mesh of k-points.", "At Au2, Vzz = +1.95 along c and η = 0, so ¹⁹⁷Au has C_Q = 25.8 MHz and its NQR line at 12.9 MHz. A coarser mesh of k-points changes it by 9%.", "By Löwdin's projections, Au2's d orbitals hold 9.72 electrons, and dxy + dx²−y² − (dxz + dyz)/2 − dz² is 0.00, with z along the axis of Vzz. These counts move charge from anions to cations, so they compare only between sites with like neighbours, and to about 0.03 electron. A positive imbalance makes Vzz more positive, but uneven p orbitals, which aren't counted, often outweigh it.", "Vzz at other sites: Ba1 −0.74, Ba2 −0.84, Ba3 +1.69, Pd −0.48.", "At another element's site that isn't called unsure, a coarser mesh of k-points may change the gradient by up to a quarter, or by 0.04 × 10²¹ V/m² where it is small."]}, "run_times": {"this_property": ["r²SCAN single point with electric field gradients, 2 runs (10 atoms, 800 eV cutoff): 32 s (676 k-points) and 50 s (1,350 k-points) on 16 vCPUs (AMD EPYC).", "r²SCAN single point (10 atoms, 324 k-points): 33 s on 4 vCPUs (AMD EPYC).", "Together these used 24 vCPU-minutes."]}}